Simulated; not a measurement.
{"formula": "ZrOTe", "space_group": "P4/nmm", "property": "relaxed structure and formation energy", "method": {"name": "r²SCAN+rVV10", "program": "dft", "known_error": "On layered crystals in our tests, it missed measured formation enthalpies by 0.08 eV per atom and volumes by 1.9% on average. Its competing phases and elements may have used any of our builds. Put on one zero, their energies agreed within 0.13 meV per atom in nine of ten, but about one magnetic run in fifty ended in another state."}, "notes": ["A learned potential took the relaxation's first steps, and DFT finished it. No distortion of lower symmetry was looked for, except any that an order of spins or orbitals brings, so the crystal may be unstable against one.", "The values with spin–orbit coupling rest on a further run, with no atom moved. All the others leave it out.", "The hull is built from a list of measured and predicted phases of these elements, in the same method. Most of those were relaxed by a learned potential and then loosely by DFT, which in a few left the potential's cell as it was.", "In our tests the cohesive energies of 22 transition metals missed by 0.4 eV per atom on average, and a compound carries its elements' errors in proportion.", "Our list of phases has no other structure of this formula, so none was compared.", "With spin–orbit coupling a gap in r²SCAN+rVV10 is usually too narrow, so it needn't be nearer the real one than the gap without."], "caution": "Some of these results are doubtful; see the notes after them.", "structure": {"origin_choice": 2, "cell": {"a": 3.646, "c": 8.987}, "sites": [["Zr", "2c", 0.25, 0.25, 0.1334], ["O", "2a", 0.75, 0.25, 0], ["Te", "2c", 0.25, 0.25, 0.6818]], "relaxed_in": "r²SCAN+rVV10", "before_relaxation": {"source": "a calculated one from the Alexandria database", "space_group": "P4/nmm", "origin_choice": 2, "cell": {"a": 3.677, "c": 9.518}, "sites": [["Zr", "2c", 0.25, 0.25, 0.1279], ["O", "2a", 0.75, 0.25, 0], ["Te", "2c", 0.25, 0.25, 0.6955]]}}, "values": {"formation_energy_eV_per_atom": -2.408, "energy_above_hull_meV_per_atom": 21, "cohesive_energy_eV_per_atom": 6.19, "band_gap_eV": 0.84, "gap_is_direct": false, "least_direct_gap_eV": 1.13, "density_g_per_cm3": 6.53, "volume_Å3_per_atom": 19.91, "magnetic_order": "none", "formation_energy_with_spin_orbit_eV_per_atom": -2.404, "band_gap_with_spin_orbit_eV": 0.61, "least_direct_gap_with_spin_orbit_eV": 0.88, "dimensions_of_bonding": 2, "is_polar": false, "nearest_neighbours_Å": {"Zr–O": 2.18, "Zr–Te": 3.07}, "neighbours": {"Zr": "4 O at 2.18 Å and 4 Te at 3.07 Å [ZrO₄Te₄ square antiprism]", "O": "4 Zr at 2.18 Å", "Te": "4 Zr at 3.07 Å"}, "shortest_distances_of_other_pairs_Å": {"Zr–Zr": 3.52}, "lowest_mixture_of_other_formulas": [{"formula": "ZrO2", "space_group": "P2_1/c", "share_of_atoms": 0.5, "formation_energy_eV_per_atom": -3.802, "structure_is_from": "the Materials Project"}, {"formula": "ZrTe2", "space_group": "P-3m1", "share_of_atoms": 0.5, "formation_energy_eV_per_atom": -1.057, "structure_is_from": "the Materials Project"}], "energy_above_that_mixture_meV_per_atom": 21}, "notes_on_the_results": {"notes": ["Through its 4 O and 4 Te, Zr shares faces with 4 Zr, edges with 4 Zr, and corners with 4 Zr.", "The strongest bonds, judged by their lengths, form layers, and the shortest contact between those is Te–Te at 4.16 Å.", "The formation energy is relative to ω-Zr (lower in r²SCAN+rVV10 than its usual form), O₂ molecules and trigonal Te.", "The relaxed crystal is itself among the listed phases, one from Alexandria.", "No moments survive from a start with parallel spins.", "The band gap is indirect, from a point near k = (0.15, 0, 0) to a point near k = (0.28, 0.28, 0.5). The least direct gap lies at Γ. Here k is in the reciprocal axes of the conventional cell.", "At its size, the gap in r²SCAN+rVV10 is typically 20 to 40% too narrow, by our tests, and can be under half the real one."]}, "run_times": {"relaxation_and_ground_state": ["The learned potential PET-MAD, first guess at the structure, which DFT may not use (6 atoms): 12 s on 4 vCPUs (AMD EPYC).", "r²SCAN+rVV10 single point, 3 runs (6 atoms): from 5 s (100 k-points, spin-polarised) to 5 s (100 k-points) on 4 vCPUs, summing to 15 s.", "r²SCAN+rVV10 relaxation (6 atoms, 144 k-points, 7 steps): 4 s on one H100 GPU.", "r²SCAN+rVV10 relaxation (6 atoms, 294 k-points, 2 steps): 7 s on 4 vCPUs (AMD EPYC).", "r²SCAN+rVV10 single point with band energies, 2 runs (6 atoms, 196 k-points): 7 s (bands at 17 k-points) and 10 s (bands at 123 k-points) on 4 vCPUs (AMD EPYC).", "r²SCAN+rVV10+SOC single point with band energies (6 atoms, 100 k-points, bands at 14 k-points): 15 s on 4 vCPUs (AMD EPYC).", "r²SCAN+rVV10+SOC single point with band energies (6 atoms, 100 k-points, with a search for the band edges over many further k-points): 7 s on 16 vCPUs (AMD EPYC).", "Together these used 6.3 vCPU-minutes and 4 s of an H100."]}}